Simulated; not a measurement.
{"formula": "BaLa2PtO5", "space_group": "P4/mbm", "property": "phonon spectrum", "method": {"name": "harmonic phonons by finite displacements in r²SCAN", "program": "The DFT code for the forces and phonopy 4.13 for the interpolation, with our own scripts for the force constants and sums", "known_error": "In our tests of r²SCAN on insulators without moments, the highest optical frequency at Γ, without any longitudinal shift, was typically 1.3% from the measured one (91 crystals) and the entropy at 298 K 1.2% (62), with nine in ten within about 6 and 4%, but one soft polar mode was 30% too low."}, "notes": ["The force constants are from frozen waves at 6 distinct wavevectors, on a superlattice that is at least 11 Å across.", "The LO–TO splitting is from Born charges and ε∞ found by perturbation theory with r²SCAN.", "The sums over the modes are given whether or not the crystal survives to each temperature, and leave out anharmonicity and thermal expansion.", "An instability between the calculated wavevectors could be missed, as could a weak one to a uniform strain.", "The Debye temperature is that of a Debye spectrum with the same mean frequency, and can lie far from the usual one, which rests on the sound waves.", "The dispersion's lines are in the reciprocal axes of the conventional cell, and run from Γ up to the wave that doubles the primitive cell. A point with * is interpolated, which is least sure for the lowest branches, and can make a real mode imaginary. At ζ = 0 the longitudinal modes have their shift for that direction.", "The values leave out spin–orbit coupling.", "The remaining notes are on the crystal's structure and ground state.", "In our tests on compounds of Rh, Ir, Pd, Pt or Au with oxygen or a halogen, the gap in r²SCAN was typically 30 to 50% narrower than HSE06's, which may itself be too wide.", "With spin–orbit coupling a gap in r²SCAN is usually too narrow, so it needn't be nearer the real one than the gap without."], "structure": {"cell": {"a": 6.908, "c": 5.945}, "sites": [["Ba", "2a", 0, 0, 0], ["La", "4h", 0.1753, 0.6753, 0.5], ["Pt", "2d", 0, 0.5, 0], ["O", "2b", 0, 0, 0.5], ["O", "8k", 0.3586, 0.8586, 0.2464]], "relaxed_in": "r²SCAN", "starting_structure": "a measured one from the Crystallography Open Database"}, "values": {"has_imaginary_modes": false, "highest_frequency_cm-1": 693, "optical_frequencies_at_gamma_cm-1": [72, 75, 75, 77, 77, 80, 80, 94, 94, 104, 114, 114, 126, 126, 129, 132, 149, 161, 170, 170, 171, 171, 172, 201, 215, 215, 216, 216, 232, 242, 250, 271, 294, 294, 314, 322, 322, 322, 329, 334, 350, 390, 390, 548, 555, 617, 617, 632, 632, 681, 693], "frequencies_at_zone_boundary_cm-1": {"Z": [51, 51, 66, 68, 68, 71, 71, 72, 79, 91, 91, 93, 106, 106, 113, 135, 135, 141, 141, 142, 142, 146, 165, 168, 168, 182, 184, 207, 207, 227, 254, 260, 276, 276, 282, 292, 300, 300, 300, 300, 332, 346, 368, 377, 396, 396, 553, 553, 596, 658, 663, 663, 666, 684], "X": [54, 54, 57, 57, 80, 80, 84, 84, 88, 88, 95, 95, 111, 111, 117, 117, 136, 136, 140, 140, 148, 148, 156, 156, 182, 182, 192, 192, 215, 215, 231, 231, 266, 266, 301, 301, 312, 312, 321, 321, 334, 334, 362, 362, 394, 394, 551, 551, 632, 632, 639, 639, 688, 688], "M": [62, 62, 64, 64, 79, 79, 82, 82, 92, 92, 99, 99, 102, 102, 104, 104, 126, 126, 141, 141, 149, 149, 161, 161, 168, 168, 180, 180, 186, 186, 269, 269, 283, 283, 305, 305, 314, 314, 319, 319, 320, 320, 343, 343, 430, 430, 551, 551, 618, 618, 631, 631, 693, 693], "R": [62, 62, 66, 66, 72, 72, 87, 87, 88, 88, 104, 104, 112, 112, 118, 118, 138, 138, 139, 139, 154, 154, 169, 169, 186, 186, 202, 202, 213, 213, 249, 249, 260, 260, 289, 289, 307, 307, 324, 324, 345, 345, 350, 350, 383, 383, 553, 553, 618, 618, 666, 666, 670, 670], "A": [67, 67, 69, 69, 72, 72, 74, 74, 92, 92, 113, 113, 113, 113, 130, 130, 134, 134, 156, 156, 170, 170, 191, 191, 192, 192, 192, 192, 196, 196, 213, 213, 281, 281, 292, 292, 306, 306, 320, 320, 335, 335, 341, 341, 381, 381, 553, 553, 628, 628, 663, 663, 665, 665]}, "dispersion_cm-1": {"(ζ, 0, 0)": {"ζ = 0": [0, 0, 0, 72, 75, 77, 77, 77, 80, 84, 94, 104, 105, 114, 114, 126, 129, 132, 147, 149, 161, 170, 170, 171, 171, 172, 201, 215, 216, 216, 232, 242, 250, 266, 271, 294, 314, 316, 322, 322, 329, 334, 350, 375, 390, 408, 548, 555, 617, 631, 631, 665, 681, 693], "ζ = 1/4*": [28, 32, 54, 69, 73, 79, 79, 80, 82, 93, 95, 95, 104, 108, 113, 123, 134, 136, 144, 144, 150, 161, 163, 168, 172, 185, 199, 201, 205, 220, 228, 243, 266, 268, 270, 304, 316, 318, 322, 323, 329, 332, 350, 372, 390, 404, 549, 554, 623, 632, 632, 656, 684, 691], "ζ = 1/2": [54, 54, 57, 57, 80, 80, 84, 84, 88, 88, 95, 95, 111, 111, 117, 117, 136, 136, 140, 140, 148, 148, 156, 156, 182, 182, 192, 192, 215, 215, 231, 231, 266, 266, 301, 301, 312, 312, 321, 321, 334, 334, 362, 362, 394, 394, 551, 551, 632, 632, 639, 639, 688, 688]}, "(ζ, ζ, 0)": {"ζ = 0": [0, 0, 0, 72, 75, 77, 77, 77, 80, 84, 94, 104, 105, 114, 114, 126, 129, 132, 147, 149, 161, 170, 170, 171, 171, 172, 201, 215, 216, 216, 232, 242, 250, 266, 271, 294, 314, 316, 322, 322, 329, 334, 350, 375, 390, 408, 548, 555, 617, 631, 631, 665, 681, 693], "ζ = 1/4*": [38, 40, 68, 70, 70, 75, 79, 83, 88, 93, 95, 101, 105, 105, 110, 122, 131, 142, 142, 147, 152, 153, 154, 165, 169, 172, 186, 187, 198, 218, 229, 261, 268, 280, 286, 310, 311, 316, 318, 322, 325, 330, 342, 367, 403, 416, 550, 553, 618, 631, 632, 646, 688, 693], "ζ = 1/2": [62, 62, 64, 64, 79, 79, 82, 82, 92, 92, 99, 99, 102, 102, 104, 104, 126, 126, 141, 141, 149, 149, 161, 161, 168, 168, 180, 180, 186, 186, 269, 269, 283, 283, 305, 305, 314, 314, 319, 319, 320, 320, 343, 343, 430, 430, 551, 551, 618, 618, 631, 631, 693, 693]}, "(0, 0, ζ)": {"ζ = 0": [0, 0, 0, 72, 75, 75, 77, 80, 80, 94, 94, 104, 108, 114, 114, 126, 126, 129, 132, 149, 161, 170, 170, 171, 171, 179, 201, 215, 215, 216, 216, 232, 250, 268, 271, 294, 294, 314, 322, 322, 329, 334, 350, 365, 390, 390, 548, 617, 617, 631, 631, 669, 681, 693], "ζ = 1/4*": [34, 34, 69, 70, 70, 72, 72, 78, 78, 93, 93, 100, 109, 111, 112, 112, 130, 130, 132, 149, 158, 158, 176, 176, 177, 178, 191, 191, 191, 230, 255, 257, 257, 260, 278, 298, 298, 302, 313, 313, 334, 337, 360, 370, 393, 393, 568, 577, 577, 655, 655, 667, 679, 683], "ζ = 1/2": [51, 51, 66, 68, 68, 71, 71, 72, 79, 91, 91, 93, 106, 106, 113, 135, 135, 141, 141, 142, 142, 146, 165, 168, 168, 182, 184, 207, 207, 227, 254, 260, 276, 276, 282, 292, 300, 300, 300, 300, 332, 346, 368, 377, 396, 396, 553, 553, 596, 658, 663, 663, 666, 684]}}, "density_of_states": {"bin_width_cm-1": 40, "percent_of_modes": [1, 12, 15, 13, 11, 7, 4, 10, 8, 4, 1, 0, 0, 2, 3, 3, 5, 2]}, "mean_frequency_cm-1": 256, "mean_frequency_by_element_cm-1": {"Ba": 81, "La": 141, "Pt": 151, "O": 357}, "debye_temperature_of_the_mean_frequency_K": 490, "widest_gap_cm-1": 118, "branch_groups": [{"branches": 46, "range_cm-1": [0, 430], "kinetic_energy_percent": {"O": 49, "La": 26, "Ba": 13, "Pt": 12}}, {"branches": 8, "range_cm-1": [548, 693], "kinetic_energy_percent": {"O": 96}}], "zero_point_energy_meV_per_atom": 47.5, "vibrational_free_energy_meV_per_atom": {"50 K": 47, "100 K": 44, "200 K": 28, "298 K": 4, "600 K": -112, "1000 K": -322}, "vibrational_entropy_J_per_K_mol_atoms": {"50 K": 3.0, "100 K": 9.3, "200 K": 20.1, "298 K": 28.1, "600 K": 44.0, "1000 K": 56.4}, "isochoric_heat_capacity_J_per_K_mol_atoms": {"50 K": 6.0, "100 K": 12.3, "200 K": 18.6, "298 K": 21.3, "600 K": 23.9, "1000 K": 24.5}, "isochoric_specific_heat_at_298_K_J_per_g_K": 0.278, "mean_on_site_force_constant_N_per_m": {"Ba": 64, "La": 196, "Pt": 420, "O": 150}, "rms_displacement_along_one_axis_at_298_K_Å": {"Ba": 0.103, "La": 0.071, "Pt": 0.063, "O": 0.1}, "rms_displacement_along_one_axis_at_0_K_Å": {"Ba": 0.041, "La": 0.032, "Pt": 0.028, "O": 0.063}, "rms_displacement_by_axis_at_298_K_Å": {"Ba": {"c": 0.103, "perpendicular to c": 0.103}, "La": {"c": 0.076, "perpendicular to c": 0.068}, "Pt": {"c": 0.056, "perpendicular to c": 0.067}, "O": {"c": 0.095, "perpendicular to c": 0.102}}}, "ground_state": {"method": "r²SCAN", "program": "dft", "energy_above_hull_meV_per_atom": 0, "magnetic_order": "none"}, "notes_on_the_results": {"notes": ["The optical frequencies at Γ are without the shift of the longitudinal modes, which takes none above the highest.", "The zone's boundary is listed only where a wave doubles the cell. The softest mode there has 67% of its kinetic energy on Ba and 22% on La. Ba moves furthest."]}, "run_times": {"this_property": ["r²SCAN single point (18 atoms, 64 k-points): 18 s on 4 vCPUs (AMD EPYC).", "r²SCAN single point, 42 runs: from 11 s (18 atoms, 64 k-points) to 37 s (36 atoms, 32 k-points) on 16 vCPUs (AMD EPYC), summing to 17 min.", "r²SCAN DFPT permittivity and Born charges with their ground state (18 atoms, 36 k-points, further k-points of its own for the field's response): 19 s on 16 vCPUs (AMD EPYC).", "phonopy, phonon spectrum and thermal properties from given force constants (18 atoms): 3 s on 4 vCPUs (AMD EPYC).", "phonopy, phonon density of states from given force constants (18 atoms): 3 s on 4 vCPUs (AMD EPYC).", "phonopy, phonon dispersion from given force constants (18 atoms): 2 s on 4 vCPUs (AMD EPYC).", "Together these used 4.8 vCPU-hours."]}}